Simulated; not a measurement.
{"formula": "ScHf3Ti2", "space_group": "P-62m", "property": "orbital make-up of the electronic states", "method": {"name": "r²SCAN, with Löwdin's projections of the states", "program": "our DFT code", "known_error": "In our tests on 61 crystals, our DFT code and VASP agreed within 0.05 eV on a centre and 1 point on a share nine times in ten, but another choice of orbitals often changes a share by 10 to 60% of itself, and typically moves a centre by 0.1 eV, or by 0.3 for an early metal's d and 0.7 for a metal's p."}, "notes": ["Our DFT code projects the states on free atoms' orbitals, made orthogonal by Löwdin's method, and our own script averages over energy, so counts and shares are approximate.", "A shell's centre is the mean energy of the middle 80% of its filled states, over all its element's atoms, and its marks are the means around their 10% and 90% points. Its count includes its share of the bonds, so a formally empty shell has one too.", "Energies are from the Fermi level, and states are counted down to −17 eV. A shell may have gaps between its marks, so its centre is a mean and needn't be a level. Weight in a distant band can pull a mark far out, and the centre too.", "Densities of states are of both spins, and are converged to about 5%, except beside narrow peaks and in dips. Those at the Fermi level are averaged over about 0.1 eV, so beside a steep edge they take in its tail.", "The rest of the states lies in shells that aren't named, such as most elements' outer s, or in no orbital, as between the atoms. Most metals' empty p shells aren't projected on, so their neighbours' counts and shares take in part of that weight.", "The d shell of Sc is wide enough to take in part of the neighbours' states, so its weight in the filled states and at the Fermi level can be too high.", "These states are calculated without spin–orbit coupling, which would split Hf 5d."], "caution": "The crystal's structure or ground state is in some doubt; see the notes after the results.", "values": {"filled_shells": {"Sc 3d": {"electrons_per_atom": 1.9, "centre_eV": -1.29, "lower_mark_eV": -2.9, "upper_mark_eV": -0.4}, "Hf 5d": {"electrons_per_atom": 3.2, "centre_eV": -1.52, "lower_mark_eV": -3.0, "upper_mark_eV": -0.4}, "Ti 3d": {"electrons_per_atom": 2.8, "centre_eV": -1.11, "lower_mark_eV": -2.5, "upper_mark_eV": -0.3}}, "states_at_the_fermi_level_per_eV_per_atom": 0.62, "mean_states_per_eV_per_atom_in_ranges_from_the_fermi_level": {"−1.5 to 0 eV": 1.22, "−0.3 to 0 eV": 0.85, "0 to 0.3 eV": 0.51, "0 to 1.5 eV": 1.43}, "shares_at_the_fermi_level_percent": {"Hf 5d": 48, "Ti 3d": 34, "Sc 3d": 8, "the rest": 9}, "states_at_the_fermi_level_per_eV_per_atom_of_its_element": {"Sc 3d": 0.31, "Hf 5d": 0.6, "Ti 3d": 0.63}}, "structure": {"cell": {"a": 5.455, "c": 4.914}, "sites": [["Sc", "1a", 0, 0, 0], ["Hf", "3g", 0.348, 0, 0.5], ["Ti", "2c", "1/3", "2/3", 0]], "relaxed_in": "r²SCAN", "starting_structure": "a calculated one from the Open Quantum Materials Database"}, "ground_state": {"method": "r²SCAN", "program": "our DFT code", "energy_above_hull_meV_per_atom": 49, "magnetic_order": "antiferromagnetic"}, "notes_on_the_results": {"notes": ["Within 1.5 eV of the Fermi level the density of states, per eV and atom and averaged over about 0.1 eV, is highest (2.05) at +1.35 eV. Within 1.5 eV of the Fermi level it is lowest (0.50) at +0.20 eV.", "The remaining notes are on the crystal's structure and ground state.", "DFT often gives a metal weak moments that the real one lacks, so this one's may not be real."]}, "run_times": {"this_property": ["Our DFT code, r²SCAN single point with density of states (6 atoms, 448 k-points, 14×14×14 k-mesh for the density of states, spin-polarised): 73 s on 16 vCPUs (AMD EPYC)."]}}